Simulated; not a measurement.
{"formula": "La3Co2Ga2", "space_group": "Immm", "property": "orbital make-up of the electronic states", "method": {"name": "r²SCAN, with Löwdin's projections of the states", "program": "our DFT code", "known_error": "In our tests on 61 crystals, our DFT code and VASP agreed within 0.05 eV on a centre and 1 point on a share nine times in ten, but another choice of orbitals often changes a share by 10 to 60% of itself, and typically moves a centre by 0.1 eV, or by 0.3 for an early metal's d and 0.7 for a metal's p."}, "notes": ["Our DFT code projects the states on free atoms' orbitals, made orthogonal by Löwdin's method, and our own script averages over energy, so counts and shares are approximate.", "A shell's centre is the mean energy of the middle 80% of its filled states, over all its element's atoms, and its marks are the means around their 10% and 90% points. Its count includes its share of the bonds, so a formally empty shell has one too.", "Energies are from the Fermi level, and states are counted down to −12 eV, or −17 for La 5d, Ga 4s and Ga 4p. A shell may have gaps between its marks, so its centre is a mean and needn't be a level. Weight in a distant band can pull a mark far out, and the centre too.", "Densities of states are of both spins, and are converged to about 5%, except beside narrow peaks and in dips. Those at the Fermi level are averaged over about 0.1 eV, so beside a steep edge they take in its tail.", "The rest of the states lies in shells that aren't named, such as most elements' outer s, or in no orbital, as between the atoms. Most metals' empty p shells aren't projected on, so their neighbours' counts and shares take in part of that weight.", "The d shell of La is wide enough to take in part of the neighbours' states, so its weight in the filled states and at the Fermi level can be too high.", "The f shell of La is empty in the free atom, so its count is mixed in from other states, and its weight in the filled states and at the Fermi level depends much on the projection.", "The remaining notes are on the crystal's structure and ground state.", "r²SCAN puts the magnetic metals Cr, Fe and Co too low in energy beside many of their compounds, so one that has been made can seem unstable, most of all where that element is among its competing phases.", "r²SCAN can give a metal moments that are too large, or that the real one lacks, and can choose the wrong order."], "caution": "The crystal's structure or ground state is in some doubt; see the notes after the results.", "structure": {"cell": {"a": 4.374, "b": 4.375, "c": 17.623}, "sites": [["La", "2a", 0, 0, 0], ["La", "4j", 0.5, 0, 0.3226], ["Co", "4i", 0, 0, 0.4364], ["Ga", "4j", 0.5, 0, 0.1307]], "relaxed_in": "r²SCAN", "starting_structure": "a calculated one from the Alexandria database"}, "values": {"filled_shells": {"La 5d": {"electrons_per_atom": 2.2, "centre_eV": -1.75, "lower_mark_eV": -5.3, "upper_mark_eV": -0.3}, "La 4f": {"electrons_per_atom": 0.2, "centre_eV": -1.2, "lower_mark_eV": -3.5, "upper_mark_eV": -0.2}, "Co 3d": {"electrons_per_atom": 7.8, "centre_eV": -1.87, "lower_mark_eV": -3.1, "upper_mark_eV": -0.6}, "Ga 4s": {"electrons_per_atom": 1.2, "centre_eV": -6.24, "lower_mark_eV": -6.8, "upper_mark_eV": -3.9}, "Ga 4p": {"electrons_per_atom": 2.3, "centre_eV": -1.65, "lower_mark_eV": -3.5, "upper_mark_eV": -0.3}}, "states_at_the_fermi_level_per_eV_per_atom": 0.81, "mean_states_per_eV_per_atom_in_ranges_from_the_fermi_level": {"−1.5 to 0 eV": 1.12, "−0.3 to 0 eV": 0.86, "0 to 0.3 eV": 0.71, "0 to 1.5 eV": 1.01}, "shares_at_the_fermi_level_percent": {"La 5d": 37, "Co 3d": 27, "Ga 4p": 23, "La 4f": 5, "Ga 4s": 1, "the rest": 7}, "states_at_the_fermi_level_per_eV_per_atom_of_its_element": {"La 5d": 0.71, "La 4f": 0.088, "Co 3d": 0.78, "Ga 4s": 0.018, "Ga 4p": 0.66}}, "ground_state": {"method": "r²SCAN", "program": "our DFT code", "energy_above_hull_meV_per_atom": 90, "magnetic_order": "antiferromagnetic"}, "notes_on_the_results": {"notes": ["Within 1.5 eV of the Fermi level the density of states, per eV and atom and averaged over about 0.1 eV, is highest (1.59) at the lower end of that range. Within 1.5 eV of the Fermi level it is lowest (0.66) at +0.20 eV.", "The remaining notes are on the crystal's structure and ground state.", "In its magnetic order, a distortion strains the crystal by up to 0.2%, which is averaged out in the structure that is given."]}, "run_times": {"this_property": ["Our DFT code, r²SCAN single point with density of states (14 atoms, 405 k-points, 2,048-point k-mesh for the density of states, spin-polarised): 4.7 min on 16 vCPUs (AMD EPYC)."]}}